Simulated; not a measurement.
{"kind": "a ferroelectric domain wall's energy and its barrier to moving", "material": "HfO₂", "phase": "the polar orthorhombic phase (Pca2₁), with its long axis a, its polar and spacer layers of oxygen stacked along b, and its polar axis c. Its non-polar parent is taken as the cubic fluorite", "condition": "a bulk crystal strained across its polar axis, by −1.5% along a and 0% along b, with c relaxed, as in a film", "wall": "180° wall on (010), with the tetragonal pattern reversed and the polar layers in register, which is locally Pbca", "domains": "B is A under the operation (a,b,−c) about a cation's site of the cubic fluorite. The tetragonal pattern is the oxygen columns' alternating shift along a.", "route": "As the wall moves, each oxygen stays within its own tetrahedron of cations. A layer at the wall can shear into the monoclinic phase, which may be lower, and isn't counted as a form of this wall.", "method": "Plane-wave PAW DFT at 0 K, with no applied field and no zero-point energy, in our DFT code, whose builds are named with the runs below. The main method is r²SCAN+rVV10, on whose forces the structures were relaxed. The periodic cell has 132 sites and two walls, and is 55 Å long. Its first two vectors are the single domain's, and its third was free, under that domain's own stress, so that the energies are enthalpies. The two domains were joined at a plane and relaxed, from 1 start. The learned potential PET-MAD then relaxed 15 shaken or shifted copies of one wall, and found no other low form that passed our tests, which bar a sheared one. The step is a climbing elastic band of 9 images, on which one wall moves by 5.02 Å to its next like place, everywhere at once. PET-MAD relaxed 4 starting paths, and DFT 2 of them, with steps that the potential proposed. The barrier counts from the wall's own form, and a band can pass a monoclinic layer that lies lower than its images show. For those starts and steps, a rough term for long-range electric fields was added to the potential. All that was done again in r²SCAN and PBEsol, each from its own relaxed crystal. The values in LDA and HSE06 are single points on the main method's structures, stretched to each one's own lattice, which tend to agree better than separate relaxations would. Our DFT code's energies are on a 4×4×1 k-mesh through Γ, where the relaxations had it shifted, at a cutoff of 540 eV (510 in HSE06). Its search for lower electronic states was on for each of those points, which were closed shells, without spin. A real wall moves far more easily, by small nuclei and with the help of heat.", "numerical_checks": "In a few early wurtzites and PbTiO₃, VASP's wall energies and barriers on the same structures lay within 3% of these. In 19 walls a search three times as wide changed no energy by over 0.1%, and lowered no barrier by over 3.4 mJ/m² (7%). In short cells of 17 wurtzites and PbTiO₃ the RPA's wall energies lay 3 to 14% over r²SCAN's, and its barriers within 9%. In AgI, CuI and CuBr its energies were 25 to 290% higher, and its barriers up to 41%. In nine fluorites its energies lay within 3%, but for the Pbca wall's, which were about 10 mJ/m² (35 to 71%) lower, and its barriers were up to 54% higher. In longer cells GaN's values moved by under 1%, and the energy and barrier of PbTiO₃'s 90° wall by 1.5 and 11%.", "series": ["The 180° wall on (010), with the tetragonal pattern reversed and the polar layers in register, which is locally Pbca, moving so that each oxygen stays within its own tetrahedron of cations, in bulk HfO₂ that is strained across its polar axis, changing the strain along a"], "lab_check": "No measured wall energy, barrier or binding energy was found for HfO₂ or ZrO₂, so these values are unchecked. Of the first twelve 180° walls calculated in Hf₀.₅Zr₀.₅O₂, the main method's lowest is the one that is locally Pbca, which is the one that has been imaged (PMC8814215). That is a weak test, since earlier calculations agree. A preprint's line scans find more La at two of HfO₂'s walls than in the domains (arXiv:2603.15041), and our mark, set beforehand, was that La paired with a vacancy binds by over 0.05 eV at more than half of the walls. It does so at four of the six that were calculated, one of them by only 0.07 eV, and the other two give no binding, since the vacancy hops. That too is weak, as it tests only a sign, and our rule for telling a hop was settled after those runs.", "doubts": ["Some of these results are doubtful; see the notes after them."], "wall_energy_mJ_per_m2": {"r²SCAN+rVV10": -50.6, "r²SCAN": -41.8, "PBEsol": -42.1, "LDA": -47.0, "HSE06": -35.6}, "barrier_to_one_step_mJ_per_m2": {"r²SCAN+rVV10": 548.1, "r²SCAN": 509.7, "PBEsol": 499.1, "LDA": 510.6, "HSE06": 496.0}, "agreement": "The methods agree on the sign of the wall's energy, and span 30% of the largest value. The methods agree on the sign of the barrier, and span 10% of the largest value.", "frame": "The wall lies in the xy plane, with the domain A above it and B below, and a step moves it upwards, so that B grows. From the non-polar parent, A's cations are shifted against its anions towards +x, and B's towards −x, and at a 90° wall both towards +z as well. A row is a line of atoms along x.", "in_r²SCAN+rVV10": {"single_domain": {"lattice_Å": {"a": 5.153, "b": 5.018, "c": 5.067}, "tensile_stress_GPa": {"a": -5.9, "b": -1.9, "c": 0.0}, "change_of_polarisation_as_the_wall_passes_by_Berry_phases_µC_per_cm2": 112.6}, "expansion_across_the_wall_pm": -3, "offset_of_A's_cation_lattice_from_B's_along_x_and_y_pm": [-8, 0], "rows_across_the_wall": {"columns": "element, height above the wall (Å), shift along x (Å) from the middle of its four cations in the cubic parent", "rows": ["O -7.5 0.578", "O -7.5 0.580", "O -5.0 0.004", "O -5.0 0.003", "O -2.5 0.600", "O -2.5 0.610", "O 0.0 0.015", "O 0.0 -0.014", "O 2.5 -0.610", "O 2.5 -0.600", "O 5.0 -0.003", "O 5.0 -0.004", "O 7.5 -0.580", "O 7.5 -0.579"]}, "bonds_and_charges": {"about": "An ion's neighbours are the counter-ions within 1.27 times the mean of its three shortest bonds.", "in_a_domain": {"O": {"least_and_most_Bader_charge": [-1.37, -1.36]}, "Hf": {"ions_by_number_of_neighbours": {"7": 4}, "shortest_mean_longest_bond_Å": [2.026, 2.136, 2.218], "least_and_most_Bader_charge": [2.73, 2.73]}}, "within_2.9_Å_of_the_wall": {"O": {"least_and_most_Bader_charge": [-1.37, -1.36]}, "Hf": {"ions_by_number_of_neighbours": {"7": 4}, "shortest_mean_longest_bond_Å": [2.027, 2.134, 2.205], "least_and_most_Bader_charge": [2.73, 2.73]}}, "the_same_at_the_top_of_the_step": {"Hf": {"ions_by_number_of_neighbours": {"7": 4, "8": 2}, "shortest_mean_longest_bond_Å": [2.021, 2.162, 2.39], "least_and_most_Bader_charge": [2.72, 2.76]}, "O": {"least_and_most_Bader_charge": [-1.38, -1.34]}}}, "step": {"wall's_area_in_the_cell_Å2": 26.1, "images'_energies_meV": [0, 30, 268, 692, 893, 13, 893, 687, 256, 23, 0], "share_of_the_step's_dipole_by_formal_charges": [0.0, 0.02, 0.1, 0.19, 0.31, 0.5, 0.69, 0.81, 0.91, 0.99, 1.0], "furthest_move": "O, by 1.77 Å", "order": "The cell's 2 moving rows go one after another.", "field_that_would_tilt_every_image_below_the_start_to_first_order_MV_per_cm": 39.0}}, "in_r²SCAN": {"lattice_Å": {"a": 5.168, "b": 5.03, "c": 5.081}, "tensile_stress_GPa": {"a": -5.7, "b": -1.8, "c": 0.0}, "change_of_polarisation_as_the_wall_passes_by_Berry_phases_µC_per_cm2": 109.4}, "in_PBEsol": {"lattice_Å": {"a": 5.15, "b": 5.018, "c": 5.066}, "tensile_stress_GPa": {"a": -5.6, "b": -1.8, "c": 0.0}, "change_of_polarisation_as_the_wall_passes_by_Berry_phases_µC_per_cm2": 113.1}, "band_edges": {"about": "On the k-mesh, with the potentials lined up in the middles of the domains.", "r²SCAN+rVV10": {"gap_of_a_single_domain_eV": 4.984, "gap_of_the_cell_with_walls_eV": 4.897, "shifts_of_its_valence_and_conduction_edges_eV": [-0.01, -0.1]}, "HSE06": {"gap_of_a_single_domain_eV": 6.121, "gap_of_the_cell_with_walls_eV": 6.033, "shifts_of_its_valence_and_conduction_edges_eV": [-0.01, -0.1]}}, "structure_in_r²SCAN+rVV10": {"about": "The atoms within 5.5 Å of the plane where the domains were joined, in Å.", "cell": [[5.067, 0.0, 0.0], [0.0, 5.153, 0.0], [0.0, 0.0, 55.138]], "atoms": ["O 1.313 1.348 -4.794", "O 3.847 1.228 -4.795", "O 1.312 3.927 -5.220", "O 3.845 3.802 -5.220", "Hf 0.044 2.745 -3.844", "Hf 2.578 -0.169 -3.844", "O 1.902 0.652 -2.111", "O 4.435 1.924 -2.111", "O 1.912 3.231 -2.889", "O 4.445 4.498 -2.889", "Hf 0.027 0.174 -1.156", "Hf 2.560 2.402 -1.156", "O 1.284 1.345 0.225", "O 3.817 1.231 0.225", "O 1.255 3.807 -0.229", "O 3.788 3.921 -0.229", "Hf -0.022 2.751 1.153", "Hf 2.512 -0.174 1.153", "O 0.627 1.922 2.885", "O 3.160 0.654 2.885", "O 0.637 4.501 2.107", "O 3.170 3.228 2.108", "Hf -0.039 0.169 3.840", "Hf 2.494 2.407 3.840", "O 1.227 1.225 5.216", "O 3.760 1.351 5.216", "O 1.226 3.804 4.791", "O 3.759 3.925 4.791"]}, "notes_on_the_results": {"doubts": ["In PBEsol: The band passes a form that lies at least 38 meV below both its ends (4% of its height), which the values leave out."]}, "run_times": ["r²SCAN+rVV10 relaxation of the unit cell in our DFT code, with starts or steps proposed by the learned potential PET-MAD, and its Berry phases, 2 runs (12 atoms): 73 to 178 s each on 8 vCPUs (AMD EPYC, Intel Xeon).", "r²SCAN+rVV10 relaxations and elastic bands of a clean wall in our DFT code, with starts or steps proposed by the learned potential PET-MAD and a rough term for long-range fields, 2 runs (132 atoms): 10,669 to 16,190 s each on 16 vCPUs (AMD EPYC, Intel Xeon).", "r²SCAN+rVV10 single points in our DFT code, with a search for lower electronic states (132 atoms): 1,396 s on 16 vCPUs (AMD EPYC).", "LDA relaxation of the unit cell in our DFT code, with starts or steps proposed by the learned potential PET-MAD, and its Berry phases, 2 runs (12 atoms): 55 to 106 s each on 8 vCPUs (AMD EPYC, Intel Xeon).", "LDA single points in our DFT code, with a search for lower electronic states (132 atoms): 792 s on 16 vCPUs (Intel Xeon).", "HSE06 relaxation of the unit cell in our DFT code, with starts or steps proposed by the learned potential PET-MAD, 2 runs (12 atoms): 63 to 90 s each on 8 vCPUs (AMD EPYC).", "HSE06 single points in our DFT code, with a search for lower electronic states (132 atoms): 167 s on one H100.", "r²SCAN relaxation of the unit cell in our DFT code, with starts or steps proposed by the learned potential PET-MAD, and its Berry phases, 2 runs (12 atoms): 61 to 764 s each on 8 vCPUs (AMD EPYC, Intel Xeon).", "r²SCAN relaxations and elastic bands of a clean wall in our DFT code, with starts or steps proposed by the learned potential PET-MAD and a rough term for long-range fields, 2 runs (132 atoms): 8,629 to 20,581 s each on 16 vCPUs (AMD EPYC, Intel Xeon).", "r²SCAN single points in our DFT code, with a search for lower electronic states (132 atoms): 1,521 s on 16 vCPUs (Intel Xeon).", "PBEsol relaxation of the unit cell in our DFT code, with starts or steps proposed by the learned potential PET-MAD, and its Berry phases, 2 runs (12 atoms): 63 to 237 s each on 8 vCPUs (AMD EPYC, Intel Xeon).", "PBEsol relaxations and elastic bands of a clean wall in our DFT code, with starts or steps proposed by the learned potential PET-MAD and a rough term for long-range fields, 2 runs (132 atoms): 9,228 to 26,174 s each on 16 vCPUs (AMD EPYC, Intel Xeon).", "PBEsol single points in our DFT code, with a search for lower electronic states (132 atoms): 330 s on 16 vCPUs (AMD EPYC)."]}